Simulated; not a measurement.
{"formula": "Ca4Pt3", "space_group": "R-3m", "property": "Bader charges", "method": {"name": "r²SCAN, with Bader's analysis of the density", "program": "our DFT code", "known_error": "In our tests on over 100 crystals, our DFT code's and VASP's mean charges of an element differed by 0.01 e in the median, and by about 0.3 e at most, in perchlorates, where our DFT code's match a calculation with all the electrons."}, "notes": ["Sites are numbered by element in the order of the structure's list, and are given only where an element's atoms differ by 0.05 e or more.", "A Bader charge is not an oxidation state: in a salt it's usually smaller, and in an alloy it also counts how the atoms share the space.", "Our own script averages the atoms' charges, and gives any maximum of the density on a bond between two like atoms of a non-metal or metalloid to those atoms.", "Electrons between the atoms, as in an electride, count as an atom's unless the density has a maximum there.", "The values leave out spin–orbit coupling."], "structure": {"cell": {"a": 4.902, "c": 23.992}, "sites": [["Ca", "6c", 0, 0, 0.1246], ["Ca", "6c", 0, 0, 0.3748], ["Pt", "3a", 0, 0, 0], ["Pt", "6c", 0, 0, 0.25]], "relaxed_in": "r²SCAN", "starting_structure": "a calculated one from the Alexandria database"}, "values": {"mean_charges_e": {"Ca": 1.33, "Pt": -1.78}, "charges_of_unlike_sites_e": {"Pt1": -1.47, "Pt2": -1.93}, "mean_basin_volumes_Å3": {"Ca": 14.3, "Pt": 36.4}}, "ground_state": {"method": "r²SCAN", "program": "our DFT code", "energy_above_hull_meV_per_atom": 27, "magnetic_order": "none"}, "run_times": {"this_property": ["Our DFT code, r²SCAN single point with Bader charges (7 atoms, 500 k-points): 12 s on 4 vCPUs (Intel Xeon)."]}}